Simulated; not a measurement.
{"reaction": "WOBr4 + SiH4 → W(O)HBr3 + SiH3Br", "what": "Exchange of Br in tetrabromooxotungsten with SiH4, giving the hydride and SiH3–Br, in the gas", "about": "Each species is calculated as one uncharged molecule in vacuum, in its lowest form found, whatever its form in a real solid, liquid or vapour. Molecules are chosen to fill series, and some have never been made.", "series": ["Exchange of X in W(O)X4 with SiH4, giving the hydride and SiH3–X, in the gas", "Exchange of Br in WOBr4 with a co-reactant, in the gas"], "method": {"program": "Our DFT code, in Gaussian basis sets, with all electrons and scalar relativity (X2C).", "structures": "Shapes, conformers and spins were searched with the learned potential OrbMol-v2. The lowest few of each spin were then relaxed in PBE0-D3(BJ), which also gave the harmonic vibrations. That used x2c-TZVPPall on C and H, and the energies' basis on other atoms.", "energies": "Single points on those structures, each with a search for lower electronic states, in x2c-TZVPPall (quadruple zeta from K on) with added diffuse functions, and with no counterpoise correction. Open shells are unrestricted, and so is a singlet where that lowers it. Each species has the spin that is lowest in ωB97M-V, which is the main method. ωB97M(2) is a double hybrid.", "CCSD(T)": "On restricted Hartree–Fock orbitals, in x2c-TZVPPall, plus MP2's change on going to x2c-QZVPPall with added diffuse functions. Hf to Hg instead have cc-pwCVTZ-PP and cc-pwCVQZ-PP, with core potentials. The valence is correlated, with any shells just under it, and the rest is frozen. It isn't extrapolated to a complete basis.", "ωB97M-V in PySCF": "A repeat in a second code, PySCF, on the same structures, in def2-TZVPPD, which has core potentials beyond Kr and otherwise no relativity.", "thermal_terms": "An ideal gas at 1 bar, of rigid rotors with PBE0-D3(BJ)'s unscaled harmonic vibrations. The entropy of modes under about 100 cm⁻¹ is damped by Grimme's formula. Only one conformer counts, so entropies and free energies of floppy molecules are rough. All the methods share these terms, and the spin–orbit shift.", "charges_and_bond_orders": "Intrinsic charges and spin populations come from our DFT code's own form of intrinsic atomic orbitals, and bond orders are Wiberg–Mayer indices in similar orbitals.", "spin_orbit_coupling": "Its shift is that of self-consistent two-component PBE0, in a triple-zeta basis with spin–orbit core potentials on heavy atoms. A light degenerate radical has its first-order lowering instead, and a free F, Cl or Br atom has its hydride's shift plus that lowering (an atom's from our DFT code's built-in PBE atom)."}, "check_against_measurements": "This reaction counts as unchecked, as the check had too few cases like it. On 30 measured exchange enthalpies (nearly all the mean, per ligand, of replacing all of a centre's halides, methyls or hydrides with HF or water), ωB97M-V is off by a mean of 5 kJ/mol (11%), and passes the marks that were set beforehand.", "check_of_the_search": "Of 139 random reactions that were searched again, with 2.5 times the effort and other random starts, 0 of 263 species and 2 of 32 saddles came out over 4 kJ/mol lower. The largest fall in a barrier was 41 kJ/mol (13%). The reaction enthalpies moved by a mean of 0.1 kJ/mol (0.04%). That leaves out 1 whose repeat hadn't ended.", "products_less_reactants": {"enthalpy_at_298_K_kJ_per_mol": {"ωB97M-V": -21.8, "PBE0-D3(BJ)": -13.3, "r²SCAN-D4": -6.3, "ωB97M(2)": -7.0, "CCSD(T)": -11.6, "ωB97M-V in PySCF": -21.0}, "agreement": "The 6 values agree on its sign. They span 16 kJ/mol, or 71% of ωB97M-V's.", "its_parts_kJ_per_mol": {"ωB97M-V electronic energy": -24.0, "spin–orbit shift": 0.5, "PBE0-D3(BJ) zero-point energy": 4.8, "heating to 298 K": -3.2}, "PBE0-D3(BJ)_entropy_at_298_K_J_per_mol_K": 32, "ωB97M-V_Gibbs_energy_at_1_bar_kJ_per_mol": {"298 K": -31, "500 K": -38, "700 K": -45}, "D3(BJ)_dispersion's_part_of_PBE0's_value_kJ_per_mol": 4.8}, "barrier": {"path": "One step, in the reactant's spin, in which one molecule of silane passes a hydrogen to the centre and takes the ligand, through a four-membered ring. No other mechanism was searched, and one may be faster.", "search": "It's the lowest found in 16 tries with the learned potential OrbMol-v2, refined in PBE0-D3(BJ). It was followed downhill to both sides in PBE0-D3(BJ) too.", "check_against_measurements": "This kind of step is unchecked, as the check had no such case. A check on 9 measured activation energies (of β-hydride elimination from alkyls of B, Al and Ga, and of the decay of SiH4, Si2H6 and GeH4) missed its marks, as only 5 gave a saddle in PBE0. With ωB97M-V added for such saddles, 9 of the same cases give one, and ωB97M-V is off by a mean of 10 kJ/mol (6.3%), and most on Si2H6, whose saddle lies under its products. Its changes between like molecules are 83% off, and too few are clear for a verdict.", "from_the_separate_reactants_to_the_saddle_without_tunnelling": {"enthalpy_at_298_K_kJ_per_mol": {"ωB97M-V": 70.8, "PBE0-D3(BJ)": 64.7, "r²SCAN-D4": 75.7, "ωB97M(2)": 70.7, "CCSD(T)": 70.7, "ωB97M-V in PySCF": 70.0}, "agreement": "The 6 values agree on its sign. They span 11 kJ/mol, or 15% of ωB97M-V's.", "its_parts_kJ_per_mol": {"ωB97M-V electronic energy": 66.3, "spin–orbit shift": 1.3, "PBE0-D3(BJ) zero-point energy": 6.6, "heating to 298 K": -3.4}, "PBE0-D3(BJ)_entropy_at_298_K_J_per_mol_K": -143, "ωB97M-V_Gibbs_energy_at_1_bar_kJ_per_mol": {"298 K": 113, "500 K": 144, "700 K": 174}, "D3(BJ)_dispersion's_part_of_PBE0's_value_kJ_per_mol": -20.8}, "saddle_in_PBE0-D3(BJ)": {"imaginary_wavenumber_cm⁻¹": 160, "breaking": [{"bond": "Si–H", "length_Å": 1.665, "order": 0.43}, {"bond": "W–Br", "length_Å": 2.747, "order": 0.38}], "forming": [{"bond": "W–H", "length_Å": 1.804, "order": 0.36}, {"bond": "Br–Si", "length_Å": 2.651, "order": 0.35}], "moving_hydrogen's_intrinsic_charge_e": -0.19, "centre's_intrinsic_charge_e": 1.32, "atoms_Å": "W 0.000 0.000 0.000; O -0.326 -1.566 0.493; Br -2.112 0.271 -1.177; Br 1.522 -0.295 -1.828; Br 1.601 0.384 1.833; Br 0.224 2.710 -0.391; Si -0.971 2.302 1.939; H -1.068 0.810 1.208; H 0.078 3.223 2.410; H -1.323 1.484 3.139; H -2.201 2.911 1.398"}}, "rates": {"method": "Transition-state theory for this one path, with no tunnelling or recrossing, for a free precursor molecule in 100 Pa of the co-reactant. It's capped where the step or its reverse would outrun the collisions of hard spheres 5 Å across. It's the forward rate alone, in the high-pressure limit, so a small molecule at a reactor's pressure can be far slower, and a surface far faster. The rates aren't checked against measurements, and an error of 10 kJ/mol changes one 8-fold at 300 °C. The methods share their entropies, whose error can be tenfold too, and isn't in the spread.", "200 °C": {"log10_of_the_rate_per_s": {"ωB97M-V": -5.4, "PBE0-D3(BJ)": -4.8, "r²SCAN-D4": -6.0, "ωB97M(2)": -5.4, "CCSD(T)": -5.4}, "spread_across_methods_in_powers_of_ten": 1.2, "in_ωB97M-V": {"set_by": "the saddle", "ΔH_kJ_per_mol": 71, "log10_of_the_prefactor_of_exp(−ΔH/RT)_per_s": 2.4}}, "300 °C": {"log10_of_the_rate_per_s": {"ωB97M-V": -4.0, "PBE0-D3(BJ)": -3.5, "r²SCAN-D4": -4.5, "ωB97M(2)": -4.0, "CCSD(T)": -4.0}, "spread_across_methods_in_powers_of_ten": 1.0, "in_ωB97M-V": {"set_by": "the saddle", "ΔH_kJ_per_mol": 72, "log10_of_the_prefactor_of_exp(−ΔH/RT)_per_s": 2.5}}, "400 °C": {"log10_of_the_rate_per_s": {"ωB97M-V": -3.0, "PBE0-D3(BJ)": -2.6, "r²SCAN-D4": -3.4, "ωB97M(2)": -3.0, "CCSD(T)": -3.0}, "spread_across_methods_in_powers_of_ten": 0.9, "in_ωB97M-V": {"set_by": "the saddle", "ΔH_kJ_per_mol": 73, "log10_of_the_prefactor_of_exp(−ΔH/RT)_per_s": 2.6}}}, "species": [{"species": "WOBr4", "name": "tetrabromooxotungsten", "formula": "Br4OW", "spin": "singlet", "starts_relaxed": {"by the learned potential": 16, "by DFT, until clearly higher": 3}, "in_PBE0-D3(BJ)": {"bonds_to_the_centre": [{"ligand": "O", "count": 1, "distances_Å": {"W–O": 1.661}, "bond_order": 1.99, "relaxed_force_constant_N_per_m": 1012, "ligand's_intrinsic_charge_e": -0.4}, {"ligand": "Br", "count": 4, "distances_Å": {"W–Br": 2.441}, "bond_order": 0.91, "relaxed_force_constant_N_per_m": 182, "ligand's_intrinsic_charge_e": -0.25}], "angles_degrees": {"Br–W–Br": [87, 153], "Br–W–O": [104]}, "centre's_charge_e": {"intrinsic": 1.38, "Bader": 2.41}, "dipole_moment_D": 0.7, "highest_filled_level_eV": -8.02, "orbital_gap_eV": 3.07, "zero_point_energy_kJ_per_mol": 18.1, "entropy_at_298_K_J_per_mol_K": 426, "strongest_harmonic_infrared_bands_[cm⁻¹,km/mol]": [[233, 17], [254, 1], [276, 177], [1087, 81]], "atoms_Å": "W 0.000 0.000 0.000; O -0.676 -0.712 1.339; Br -1.926 0.568 -1.387; Br 0.376 -1.869 -1.523; Br 2.396 -0.070 0.460; Br 0.097 2.366 0.592"}}, {"species": "SiH4", "name": "silane", "formula": "H4Si", "smiles": "[SiH4]", "spin": "singlet"}, {"species": "W(O)HBr3", "name": "tribromohydridooxotungsten", "formula": "HBr3OW", "spin": "singlet", "starts_relaxed": {"by the learned potential": 16, "by DFT, until clearly higher": 3}, "in_PBE0-D3(BJ)": {"bonds_to_the_centre": [{"ligand": "O", "count": 1, "distances_Å": {"W–O": 1.667}, "bond_order": 1.96, "relaxed_force_constant_N_per_m": 992, "ligand's_intrinsic_charge_e": -0.44}, {"ligand": "H", "count": 1, "distances_Å": {"W–H": 1.685}, "bond_order": 0.75, "relaxed_force_constant_N_per_m": 249, "ligand's_intrinsic_charge_e": -0.15}, {"ligand": "Br", "count": 2, "distances_Å": {"W–Br": 2.416}, "bond_order": 0.96, "relaxed_force_constant_N_per_m": 208, "ligand's_intrinsic_charge_e": -0.22}, {"ligand": "Br", "count": 1, "distances_Å": {"W–Br": 2.428}, "bond_order": 0.89, "relaxed_force_constant_N_per_m": 209, "ligand's_intrinsic_charge_e": -0.28}], "angles_degrees": {"Br–W–Br": [95, 145], "Br–W–H": [75, 138], "Br–W–O": [103, 116], "H–W–O": [106]}, "centre's_charge_e": {"intrinsic": 1.31, "Bader": 2.32}, "dipole_moment_D": 0.91, "highest_filled_level_eV": -8.15, "orbital_gap_eV": 3.8, "zero_point_energy_kJ_per_mol": 37.1, "entropy_at_298_K_J_per_mol_K": 400, "strongest_harmonic_infrared_bands_[cm⁻¹,km/mol]": [[237, 20], [276, 104], [928, 30], [1085, 102], [2084, 42]], "atoms_Å": "W 0.000 0.000 0.000; O -0.783 -1.082 -0.997; H 1.638 -0.380 -0.114; Br 0.904 1.602 -1.567; Br -1.404 1.605 1.161; Br 0.469 -1.330 1.962"}}, {"species": "SiH3Br", "name": "bromosilane", "formula": "H3BrSi", "spin": "singlet", "starts_relaxed": {"by the learned potential": 16, "by DFT, until clearly higher": 3}, "in_PBE0-D3(BJ)": {"bonds_to_the_centre": [{"ligand": "H", "count": 3, "distances_Å": {"Si–H": 1.48}, "bond_order": 0.94, "relaxed_force_constant_N_per_m": 290, "ligand's_intrinsic_charge_e": -0.11}, {"ligand": "Br", "count": 1, "distances_Å": {"Si–Br": 2.217}, "bond_order": 0.96, "relaxed_force_constant_N_per_m": 234, "ligand's_intrinsic_charge_e": -0.28}], "angles_degrees": {"Br–Si–H": [108], "H–Si–H": [111]}, "centre's_charge_e": {"intrinsic": 0.62, "Bader": 2.69}, "dipole_moment_D": 1.25, "highest_filled_level_eV": -8.46, "orbital_gap_eV": 7.8, "zero_point_energy_kJ_per_mol": 67.2, "entropy_at_298_K_J_per_mol_K": 263, "strongest_harmonic_infrared_bands_[cm⁻¹,km/mol]": [[428, 40], [921, 284], [942, 96], [2240, 58], [2255, 161]], "atoms_Å": "Si 0.000 0.000 0.000; H -0.192 -1.029 -1.046; H -1.290 0.641 0.340; H 0.618 -0.595 1.205; Br 1.367 1.556 -0.791"}}], "run_times": ["search over shapes, conformers and spins, with the learned potential OrbMol-v2, 4 runs (5 to 6 atoms): 10 to 26 s each on 4 vCPUs (AMD EPYC).", "PBE0-D3(BJ) relaxations and vibrations, in our DFT code, 2 runs (6 atoms): 568 to 614 s each on 8 vCPUs (AMD EPYC).", "single points in four functionals, with PBE0's charges and bond orders, in our DFT code, 3 runs (6 to 11 atoms): 84 to 205 s each on 8 vCPUs (AMD EPYC).", "PBE0-D3(BJ) relaxations and vibrations, in our DFT code, 2 runs (5 atoms): 10 to 38 s each on 4 vCPUs (AMD EPYC).", "single points in four functionals, with PBE0's charges and bond orders, in our DFT code, 2 runs (5 atoms): 12 to 15 s each on 4 vCPUs (AMD EPYC).", "PBE0 single points without and with spin–orbit coupling, in our DFT code, 4 runs (5 to 6 atoms): 2 to 23 s each on 4 vCPUs (AMD EPYC).", "CCSD(T) in a triple-zeta basis, and MP2 in a quadruple-zeta one, in our DFT code, 2 runs (6 atoms): 110 to 227 s each on 16 vCPUs (AMD EPYC).", "CCSD(T) in a triple-zeta basis, and MP2 in a quadruple-zeta one, in our DFT code, 2 runs (5 atoms): 5 to 7 s each on 4 vCPUs (AMD EPYC).", "search for the saddle point, with the learned potential OrbMol-v2 (11 atoms): 143 s on 4 vCPUs (AMD EPYC).", "PBE0-D3(BJ) saddle search and vibrations, in our DFT code (11 atoms): 2,741 s on 8 vCPUs (Intel Xeon).", "PBE0 single points without and with spin–orbit coupling, in our DFT code (11 atoms): 43 s on 8 vCPUs (Intel Xeon).", "CCSD(T) in a triple-zeta basis, and MP2 in a quadruple-zeta one, in our DFT code (11 atoms): 22 s on one H200."]}